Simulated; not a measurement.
{"series": "Core levels of the products of the adsorption of the dimethylaminosilanes on bare Pd(111)", "what_changes": "the number of amino groups", "about": "These values are gathered from the members' own records, and the series may have further members that aren't given here. A pair of members is compared in the methods that have both. The methods disagree on it if two put it in opposite orders, each by more than any stated margin, and it's otherwise too close to tell if one is within that margin. Signs are counted likewise. A percentage is null where the mean size is within the margin. Agreement between methods doesn't show that they're right.", "quantities": [{"quantity": "Si 2p3/2 binding energy from the Fermi level, in eV", "methods_and_checks": ["Plane-wave PAW DFT in VASP 6.6.1, as the difference of total energies with and without a core hole, corrected on a surface for the hole's periodic images. Each functional takes the same structure, which r²SCAN+rVV10 in our DFT code relaxed, mostly from a learned potential's proposal. Each element's binding energies are tied to one measured line, so the functionals' agreement on their size shows little, and it's their changes between members that test them. The runs have a frozen core, and on our test molecules r²SCAN's 2p shifts of Al, Si, P and S were on average 6 to 7% larger than all-electron PySCF's, by up to 0.6 eV, and some metals' were off by as large a share or more. A small shift whose initial- and final-state parts nearly cancel can be off by a larger one. A member with unlike atoms of an element gives the sort that its note names. Unless the quantity names an element, that atom can be of another element from one member to the next, as the one that binds comes first. Outside metals each face has its own zero, its vacuum level, so a change of binding energy between faces includes that of their potentials, and spectra wouldn't show it as it stands. Members can differ in their site and coverage, and their own records have the known errors."], "members": [{"member": "SiH4", "note": "2p3/2 of Si in SiH, bonded to H, and to 3 Pd of the surface; its sort is unchecked against measurements", "r²SCAN": 99.45, "RPBE": 99.51, "PBEsol": 99.6}, {"member": "SiH(NMe2)3", "note": "2p3/2 of Si in C6H18N3Si, bonded to 3 N, and to 2 Pd of the surface; its sort is unchecked against measurements", "r²SCAN": 100.85, "RPBE": 100.84, "PBEsol": 100.82}], "agreement": {"margin": 0.1, "all methods": {"on_each_member's_sign": {"agree": 2, "disagree": 0}, "on_each_pair's_order": {"agree": 1, "disagree": 0}}, "RPBE against r²SCAN": {"on_each_member's_sign": {"agree": 2, "disagree": 0}, "on_each_pair's_order": {"agree": 1, "disagree": 0}, "mean_difference": 0.025, "mean_absolute_difference_as_percent_of_the_mean_size": 0.0, "mean_absolute_difference_in_changes_between_members_as_percent_of_their_mean_size": 5.0}, "PBEsol against r²SCAN": {"on_each_member's_sign": {"agree": 2, "disagree": 0}, "on_each_pair's_order": {"agree": 1, "disagree": 0}, "mean_difference": 0.06, "mean_absolute_difference_as_percent_of_the_mean_size": 0.1, "mean_absolute_difference_in_changes_between_members_as_percent_of_their_mean_size": 12.9}}}, {"quantity": "shift of the named atom's line from the free molecule's, in eV", "methods_and_checks": ["Plane-wave PAW DFT in VASP 6.6.1, as the difference of total energies with and without a core hole, corrected on a surface for the hole's periodic images. Each functional takes the same structure, which r²SCAN+rVV10 in our DFT code relaxed, mostly from a learned potential's proposal. Each element's binding energies are tied to one measured line, so the functionals' agreement on their size shows little, and it's their changes between members that test them. The runs have a frozen core, and on our test molecules r²SCAN's 2p shifts of Al, Si, P and S were on average 6 to 7% larger than all-electron PySCF's, by up to 0.6 eV, and some metals' were off by as large a share or more. A small shift whose initial- and final-state parts nearly cancel can be off by a larger one. A member with unlike atoms of an element gives the sort that its note names. Unless the quantity names an element, that atom can be of another element from one member to the next, as the one that binds comes first. Outside metals each face has its own zero, its vacuum level, so a change of binding energy between faces includes that of their potentials, and spectra wouldn't show it as it stands. Members can differ in their site and coverage, and their own records have the known errors."], "members": [{"member": "SiH4", "note": "2p3/2 of Si in SiH, bonded to H, and to 3 Pd of the surface; counted from free SiH4's Si bonded to 4 H; its sort is unchecked against measurements", "r²SCAN": -2.37, "RPBE": -2.51, "PBEsol": -2.11}, {"member": "SiH(NMe2)3", "note": "2p3/2 of Si in C6H18N3Si, bonded to 3 N, and to 2 Pd of the surface; counted from free SiH(NMe2)3's Si bonded to H and 3 N; its sort is unchecked against measurements", "r²SCAN": -0.03, "RPBE": -0.14, "PBEsol": 0.13}], "agreement": {"margin": 0.1, "all methods": {"on_each_member's_sign": {"agree": 1, "disagree": 1}, "on_each_pair's_order": {"agree": 1, "disagree": 0}}, "RPBE against r²SCAN": {"on_each_member's_sign": {"agree": 1, "disagree": 0, "too_close_to_tell": 1}, "on_each_pair's_order": {"agree": 1, "disagree": 0}, "mean_difference": -0.125, "mean_absolute_difference_as_percent_of_the_mean_size": 10.4, "mean_absolute_difference_in_changes_between_members_as_percent_of_their_mean_size": 1.3}, "PBEsol against r²SCAN": {"on_each_member's_sign": {"agree": 1, "disagree": 0, "too_close_to_tell": 1}, "on_each_pair's_order": {"agree": 1, "disagree": 0}, "mean_difference": 0.21, "mean_absolute_difference_as_percent_of_the_mean_size": 17.5, "mean_absolute_difference_in_changes_between_members_as_percent_of_their_mean_size": 4.3}}}, {"quantity": "shift from the substrate's own line, of a surface atom that the species has changed, in eV", "methods_and_checks": ["Plane-wave PAW DFT in VASP 6.6.1, as the difference of total energies with and without a core hole, corrected on a surface for the hole's periodic images. Each functional takes the same structure, which r²SCAN+rVV10 in our DFT code relaxed, mostly from a learned potential's proposal. Each element's binding energies are tied to one measured line, so the functionals' agreement on their size shows little, and it's their changes between members that test them. The runs have a frozen core, and on our test molecules r²SCAN's 2p shifts of Al, Si, P and S were on average 6 to 7% larger than all-electron PySCF's, by up to 0.6 eV, and some metals' were off by as large a share or more. A small shift whose initial- and final-state parts nearly cancel can be off by a larger one. A member with unlike atoms of an element gives the sort that its note names. Unless the quantity names an element, that atom can be of another element from one member to the next, as the one that binds comes first. Outside metals each face has its own zero, its vacuum level, so a change of binding energy between faces includes that of their potentials, and spectra wouldn't show it as it stands. Members can differ in their site and coverage, and their own records have the known errors."], "members": [{"member": "SiH4", "note": "3d5/2 of surface Pd bonded to 9 Pd, and to Si of the species; its sort is unchecked against measurements", "r²SCAN": 0.85, "RPBE": 0.75, "PBEsol": 0.69}, {"member": "SiH(NMe2)3", "note": "3d5/2 of surface Pd bonded to 9 Pd, and to N and Si of the species; its sort is unchecked against measurements", "r²SCAN": 0.46, "RPBE": 0.41, "PBEsol": 0.41}], "agreement": {"margin": 0.1, "all methods": {"on_each_member's_sign": {"agree": 2, "disagree": 0}, "on_each_pair's_order": {"agree": 1, "disagree": 0}}, "RPBE against r²SCAN": {"on_each_member's_sign": {"agree": 2, "disagree": 0}, "on_each_pair's_order": {"agree": 1, "disagree": 0}, "mean_difference": -0.075, "mean_absolute_difference_as_percent_of_the_mean_size": 11.5, "mean_absolute_difference_in_changes_between_members_as_percent_of_their_mean_size": 12.8}, "PBEsol against r²SCAN": {"on_each_member's_sign": {"agree": 2, "disagree": 0}, "on_each_pair's_order": {"agree": 1, "disagree": 0}, "mean_difference": -0.105, "mean_absolute_difference_as_percent_of_the_mean_size": 16.0, "mean_absolute_difference_in_changes_between_members_as_percent_of_their_mean_size": 28.2}}}]}